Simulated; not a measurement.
{"series": "Ions by the loss of Me from BMe2X, in the gas", "what_changes": "the ligand X", "about": "These values are gathered from the members' own records, and the series may have further members that aren't given here. A pair of members is compared in the methods that have both. The methods disagree on it if two put it in opposite orders, each by more than any stated margin, and it's otherwise too close to tell if one is within that margin. Signs are counted likewise. A percentage is null where the mean size is within the margin. Agreement between methods doesn't show that they're right.", "quantities": [{"quantity": "the threshold at 0 K of dissociative attachment, with the electron on what is lost, in eV", "methods_and_checks": ["A threshold is the least energy that an electron has to bring for the parts at rest, with no barrier or resonance calculated, and a negative one means that the step gives out energy. Single points in PySCF, in a triple-zeta basis with diffuse functions (quadruple zeta for CCSD(T)), on ωB97X-D3(BJ) structures, with a shared spin–orbit shift and, unless the value is vertical, zero-point energy. A member may never have been made. Each ion has the lowest form that any start reached. Other isomers weren't searched for, and may lie lower. Thresholds of attachment aren't checked against measurements."], "members": [{"member": "e⁻ + BCpMe2 → BCpMe + CH3⁻ (X = Cp)", "ωB97M-V": 4.02, "PBE0-D3(BJ)": 3.92, "r²SCAN-D4": 3.84}, {"member": "e⁻ + B(allyl)Me2 → B(allyl)Me + CH3⁻ (X = allyl, allyl)", "ωB97M-V": 3.6, "PBE0-D3(BJ)": 3.48, "r²SCAN-D4": 3.37, "B2GP-PLYP-D3(BJ)": 3.71, "CCSD(T)": 3.66}, {"member": "e⁻ + BHMe2 → BHMe + CH3⁻ (X = H)", "ωB97M-V": 4.47, "PBE0-D3(BJ)": 4.43, "r²SCAN-D4": 4.27, "B2GP-PLYP-D3(BJ)": 4.41, "CCSD(T)": 4.37}, {"member": "e⁻ + BMe3 → BMe2 + CH3⁻ (X = Me)", "ωB97M-V": 4.43, "PBE0-D3(BJ)": 4.37, "r²SCAN-D4": 4.2, "B2GP-PLYP-D3(BJ)": 4.37, "CCSD(T)": 4.35}, {"member": "e⁻ + BMe2Et → BMeEt + CH3⁻ (X = Et)", "ωB97M-V": 4.42, "PBE0-D3(BJ)": 4.35, "B2GP-PLYP-D3(BJ)": 4.35, "CCSD(T)": 4.34}, {"member": "e⁻ + BMe2(iPr) → BMe(iPr) + CH3⁻ (X = iPr, isopropyl)", "ωB97M-V": 4.43, "PBE0-D3(BJ)": 4.36, "r²SCAN-D4": 4.2, "B2GP-PLYP-D3(BJ)": 4.37, "CCSD(T)": 4.34}, {"member": "e⁻ + BMe2(tBu) → BMe(tBu) + CH3⁻ (X = tBu, tert-butyl)", "ωB97M-V": 4.43, "PBE0-D3(BJ)": 4.35, "B2GP-PLYP-D3(BJ)": 4.36, "CCSD(T)": 4.33}, {"member": "e⁻ + BMe2(CH2tBu) → BMe(CH2tBu) + CH3⁻ (X = CH2tBu, neopentyl)", "ωB97M-V": 4.32, "PBE0-D3(BJ)": 4.23, "r²SCAN-D4": 4.07, "B2GP-PLYP-D3(BJ)": 4.25, "CCSD(T)": 4.23}, {"member": "e⁻ + BMe2(CH2SiMe3) → BMe(CH2SiMe3) + CH3⁻ (X = CH2SiMe3, trimethylsilylmethyl)", "ωB97M-V": 4.43, "PBE0-D3(BJ)": 4.34, "r²SCAN-D4": 4.17, "B2GP-PLYP-D3(BJ)": 4.36, "CCSD(T)": 4.34}, {"member": "e⁻ + BMe2(CH2Ph) → BMe(CH2Ph) + CH3⁻ (X = CH2Ph, benzyl)", "ωB97M-V": 4.47, "PBE0-D3(BJ)": 4.39, "B2GP-PLYP-D3(BJ)": 4.4, "CCSD(T)": 4.37}, {"member": "e⁻ + BMe2Ph → BMePh + CH3⁻ (X = Ph)", "ωB97M-V": 4.46, "PBE0-D3(BJ)": 4.37, "r²SCAN-D4": 4.2, "B2GP-PLYP-D3(BJ)": 4.38, "CCSD(T)": 4.35}, {"member": "e⁻ + BMe2(SiMe3) → BMe(SiMe3) + CH3⁻ (X = SiMe3, trimethylsilyl)", "PBE0-D3(BJ)": 4.21, "B2GP-PLYP-D3(BJ)": 4.2, "CCSD(T)": 4.16}, {"member": "e⁻ + BMe2(SiCl3) → BMe(SiCl3) + CH3⁻ (X = SiCl3, trichlorosilyl)", "ωB97M-V": 4.37, "PBE0-D3(BJ)": 4.33, "r²SCAN-D4": 4.16, "B2GP-PLYP-D3(BJ)": 4.33, "CCSD(T)": 4.29}, {"member": "e⁻ + BMe2F → BMeF + CH3⁻ (X = F)", "ωB97M-V": 4.54, "PBE0-D3(BJ)": 4.48, "r²SCAN-D4": 4.32, "B2GP-PLYP-D3(BJ)": 4.48, "CCSD(T)": 4.45}, {"member": "e⁻ + BMe2Cl → BMeCl + CH3⁻ (X = Cl)", "ωB97M-V": 4.5, "PBE0-D3(BJ)": 4.43, "r²SCAN-D4": 4.26, "B2GP-PLYP-D3(BJ)": 4.44, "CCSD(T)": 4.39}, {"member": "e⁻ + BMe2Br → BMeBr + CH3⁻ (X = Br)", "ωB97M-V": 4.5, "PBE0-D3(BJ)": 4.43, "r²SCAN-D4": 4.25, "B2GP-PLYP-D3(BJ)": 4.43, "CCSD(T)": 4.38}, {"member": "e⁻ + BMe2I → BMeI + CH3⁻ (X = I)", "ωB97M-V": 4.48, "PBE0-D3(BJ)": 4.4, "B2GP-PLYP-D3(BJ)": 4.4, "CCSD(T)": 4.34}, {"member": "e⁻ + BMe2(NCO) → BMe(NCO) + CH3⁻ (X = NCO, isocyanato)", "ωB97M-V": 4.39, "PBE0-D3(BJ)": 4.32, "B2GP-PLYP-D3(BJ)": 4.35, "CCSD(T)": 4.32}, {"member": "e⁻ + BMe2(NH2) → BMe(NH2) + CH3⁻ (X = NH2, amido)", "ωB97M-V": 4.45, "PBE0-D3(BJ)": 4.37, "r²SCAN-D4": 4.2, "B2GP-PLYP-D3(BJ)": 4.39, "CCSD(T)": 4.36}, {"member": "e⁻ + BMe2(NHMe) → BMe(NHMe) + CH3⁻ (X = NHMe, methylamido)", "ωB97M-V": 4.41, "PBE0-D3(BJ)": 4.32, "r²SCAN-D4": 4.15, "B2GP-PLYP-D3(BJ)": 4.33, "CCSD(T)": 4.31}, {"member": "e⁻ + BMe2(NHtBu) → BMe(NHtBu) + CH3⁻ (X = NHtBu, tert-butylamido)", "ωB97M-V": 4.33, "B2GP-PLYP-D3(BJ)": 4.25, "CCSD(T)": 4.23}, {"member": "e⁻ + BMe2(NMe2) → BMe(NMe2) + CH3⁻ (X = NMe2, dimethylamido)", "ωB97M-V": 4.36, "PBE0-D3(BJ)": 4.28, "r²SCAN-D4": 4.1, "B2GP-PLYP-D3(BJ)": 4.28, "CCSD(T)": 4.27}, {"member": "e⁻ + BMe2(NEtMe) → BMe(NEtMe) + CH3⁻ (X = NEtMe, ethylmethylamido)", "ωB97M-V": 4.37, "PBE0-D3(BJ)": 4.28, "r²SCAN-D4": 4.1, "B2GP-PLYP-D3(BJ)": 4.29, "CCSD(T)": 4.27}, {"member": "e⁻ + BMe2(NEt2) → BMe(NEt2) + CH3⁻ (X = NEt2, diethylamido)", "ωB97M-V": 4.4, "PBE0-D3(BJ)": 4.3, "r²SCAN-D4": 4.13, "B2GP-PLYP-D3(BJ)": 4.32, "CCSD(T)": 4.3}, {"member": "e⁻ + BMe2(NiPr2) → BMe(NiPr2) + CH3⁻ (X = NiPr2, diisopropylamido)", "ωB97M-V": 4.26, "PBE0-D3(BJ)": 4.15, "r²SCAN-D4": 3.97, "B2GP-PLYP-D3(BJ)": 4.17}, {"member": "e⁻ + BMe2(NC4H8) → BMe(NC4H8) + CH3⁻ (X = NC4H8, pyrrolidino)", "ωB97M-V": 4.43, "PBE0-D3(BJ)": 4.34, "r²SCAN-D4": 4.17, "B2GP-PLYP-D3(BJ)": 4.36, "CCSD(T)": 4.34}, {"member": "e⁻ + BMe2(NSi2H6) → BMe(NSi2H6) + CH3⁻ (X = NSi2H6, disilylamido)", "ωB97M-V": 4.37, "PBE0-D3(BJ)": 4.28, "r²SCAN-D4": 4.1, "B2GP-PLYP-D3(BJ)": 4.28, "CCSD(T)": 4.26}, {"member": "e⁻ + BMe2(OH) → BMe(OH) + CH3⁻ (X = OH, hydroxo)", "ωB97M-V": 4.42, "PBE0-D3(BJ)": 4.36, "r²SCAN-D4": 4.2, "B2GP-PLYP-D3(BJ)": 4.36, "CCSD(T)": 4.33}, {"member": "e⁻ + BMe2(OMe) → BMe(OMe) + CH3⁻ (X = OMe, methoxo)", "ωB97M-V": 4.39, "PBE0-D3(BJ)": 4.31, "r²SCAN-D4": 4.16, "B2GP-PLYP-D3(BJ)": 4.31, "CCSD(T)": 4.29}, {"member": "e⁻ + BMe2(OEt) → BMe(OEt) + CH3⁻ (X = OEt, ethoxo)", "ωB97M-V": 4.39, "PBE0-D3(BJ)": 4.31, "r²SCAN-D4": 4.15, "B2GP-PLYP-D3(BJ)": 4.31, "CCSD(T)": 4.29}, {"member": "e⁻ + BMe2(OiPr) → BMe(OiPr) + CH3⁻ (X = OiPr, isopropoxo)", "ωB97M-V": 4.37, "PBE0-D3(BJ)": 4.29, "r²SCAN-D4": 4.13, "B2GP-PLYP-D3(BJ)": 4.3, "CCSD(T)": 4.28}, {"member": "e⁻ + BMe2(OtBu) → BMe(OtBu) + CH3⁻ (X = OtBu, tert-butoxo)", "ωB97M-V": 4.27, "PBE0-D3(BJ)": 4.17, "r²SCAN-D4": 4.01, "CCSD(T)": 4.17}, {"member": "e⁻ + BMe2(OCH2CF3) → BMe(OCH2CF3) + CH3⁻ (X = OCH2CF3, 2,2,2-trifluoroethoxo)", "ωB97M-V": 4.46, "PBE0-D3(BJ)": 4.37, "B2GP-PLYP-D3(BJ)": 4.38, "CCSD(T)": 4.35}, {"member": "e⁻ + BMe2(OPh) → BMe(OPh) + CH3⁻ (X = OPh, phenoxo)", "ωB97M-V": 4.48, "PBE0-D3(BJ)": 4.39, "r²SCAN-D4": 4.23, "B2GP-PLYP-D3(BJ)": 4.41, "CCSD(T)": 4.38}, {"member": "e⁻ + BMe2(OSiH3) → BMe(OSiH3) + CH3⁻ (X = OSiH3, siloxo)", "ωB97M-V": 4.37, "PBE0-D3(BJ)": 4.31, "r²SCAN-D4": 4.16, "B2GP-PLYP-D3(BJ)": 4.3, "CCSD(T)": 4.28}, {"member": "e⁻ + BMe2(OSiMe3) → BMe(OSiMe3) + CH3⁻ (X = OSiMe3, trimethylsiloxo)", "ωB97M-V": 4.34, "PBE0-D3(BJ)": 4.27, "B2GP-PLYP-D3(BJ)": 4.27, "CCSD(T)": 4.25}, {"member": "e⁻ + BMe2(SMe) → BMe(SMe) + CH3⁻ (X = SMe, methanethiolato)", "ωB97M-V": 4.34, "PBE0-D3(BJ)": 4.27, "r²SCAN-D4": 4.09, "B2GP-PLYP-D3(BJ)": 4.27, "CCSD(T)": 4.25}, {"member": "e⁻ + BMe2(StBu) → BMe(StBu) + CH3⁻ (X = StBu, tert-butanethiolato)", "ωB97M-V": 4.21, "PBE0-D3(BJ)": 4.12}, {"member": "e⁻ + BMe2(O2CH) → BMe(O2CH) + CH3⁻ (X = O2CH, formato)", "ωB97M-V": 3.41, "PBE0-D3(BJ)": 3.38, "r²SCAN-D4": 3.29, "B2GP-PLYP-D3(BJ)": 3.41, "CCSD(T)": 3.39}, {"member": "e⁻ + BMe2(OAc) → BMe(OAc) + CH3⁻ (X = OAc, acetato)", "ωB97M-V": 3.49, "PBE0-D3(BJ)": 3.45, "r²SCAN-D4": 3.35, "B2GP-PLYP-D3(BJ)": 3.47, "CCSD(T)": 3.45}, {"member": "e⁻ + BMe2(acac) → BMe(acac) + CH3⁻ (X = acac, acetylacetonato)", "ωB97M-V": 2.25, "PBE0-D3(BJ)": 2.24, "r²SCAN-D4": 2.16, "B2GP-PLYP-D3(BJ)": 2.31, "CCSD(T)": 2.21}, {"member": "e⁻ + BMe2(hfac) → BMe(hfac) + CH3⁻ (X = hfac, hexafluoroacetylacetonato)", "ωB97M-V": 1.63, "PBE0-D3(BJ)": 1.64, "r²SCAN-D4": 1.59, "B2GP-PLYP-D3(BJ)": 1.73}, {"member": "e⁻ + BMe2(Me-amd) → BMe(Me-amd) + CH3⁻ (X = Me-amd, N,N'-dimethylacetamidinato)", "ωB97M-V": 3.39, "PBE0-D3(BJ)": 3.39, "r²SCAN-D4": 3.28, "B2GP-PLYP-D3(BJ)": 3.42, "CCSD(T)": 3.39}, {"member": "e⁻ + BMe2(dmae) → BMe(dmae) + CH3⁻ (X = dmae, 2-dimethylaminoethoxo)", "ωB97M-V": 4.15, "PBE0-D3(BJ)": 4.01, "r²SCAN-D4": 3.85, "B2GP-PLYP-D3(BJ)": 4.07, "CCSD(T)": 4.06}, {"member": "e⁻ + BMe2(dmp) → BMe(dmp) + CH3⁻ (X = dmp, 3-dimethylaminopropyl)", "ωB97M-V": 4.09, "PBE0-D3(BJ)": 3.95, "r²SCAN-D4": 3.78, "B2GP-PLYP-D3(BJ)": 4.01, "CCSD(T)": 4.0}]}, {"quantity": "the threshold at 0 K of dissociative ionisation, in eV", "methods_and_checks": ["A threshold is the least energy that an electron has to bring for the parts at rest, with no barrier or resonance calculated, and a negative one means that the step gives out energy. Single points in PySCF, in a triple-zeta basis with diffuse functions (quadruple zeta for CCSD(T)), on ωB97X-D3(BJ) structures, with a shared spin–orbit shift and, unless the value is vertical, zero-point energy. A member may never have been made. Each ion has the lowest form that any start reached. Other isomers weren't searched for, and may lie lower. The check that follows covers only the members that are marked as within it. On 16 measured thresholds of dissociative ionisation (of halomethanes, three hydrides and three carbonyls), ωB97M-V is off by a mean of 0.25 eV (2.1%), which passes the limit of 3% that was set beforehand, as do its trends."], "members": [{"member": "e⁻ + BCpMe2 → BCpMe⁺ (rearranged) + CH3 + 2 e⁻ (X = Cp)", "note": "BCpMe⁺ has 2 new B–C contacts at a bonding distance (1.74 Å). So this value isn't comparable with an intact ion's.", "ωB97M-V": 8.48, "PBE0-D3(BJ)": 8.38, "r²SCAN-D4": 8.39, "B2GP-PLYP-D3(BJ)": 8.57, "CCSD(T)": 8.64}, {"member": "e⁻ + B(allyl)Me2 → B(allyl)Me⁺ + CH3 + 2 e⁻ (X = allyl, allyl)", "ωB97M-V": 10.29, "PBE0-D3(BJ)": 10.17, "r²SCAN-D4": 10.02, "B2GP-PLYP-D3(BJ)": 10.32, "CCSD(T)": 10.45}, {"member": "e⁻ + BHMe2 → BHMe⁺ + CH3 + 2 e⁻ (X = H)", "ωB97M-V": 11.37, "PBE0-D3(BJ)": 11.43, "r²SCAN-D4": 11.27, "B2GP-PLYP-D3(BJ)": 11.31, "CCSD(T)": 11.4}, {"member": "e⁻ + BMe3 → BMe2⁺ + CH3 + 2 e⁻ (X = Me)", "ωB97M-V": 10.35, "PBE0-D3(BJ)": 10.37, "r²SCAN-D4": 10.18, "B2GP-PLYP-D3(BJ)": 10.31, "CCSD(T)": 10.47}, {"member": "e⁻ + BMe2Et → BMeEt⁺ + CH3 + 2 e⁻ (X = Et)", "ωB97M-V": 10.28, "PBE0-D3(BJ)": 10.27, "r²SCAN-D4": 10.1, "B2GP-PLYP-D3(BJ)": 10.21, "CCSD(T)": 10.39}, {"member": "e⁻ + BMe2(iPr) → BMe(iPr)⁺ + CH3 + 2 e⁻ (X = iPr, isopropyl)", "ωB97M-V": 10.2, "PBE0-D3(BJ)": 10.17, "r²SCAN-D4": 10.01, "B2GP-PLYP-D3(BJ)": 10.13, "CCSD(T)": 10.31}, {"member": "e⁻ + BMe2(tBu) → BMe(tBu)⁺ + CH3 + 2 e⁻ (X = tBu, tert-butyl)", "ωB97M-V": 10.13, "PBE0-D3(BJ)": 10.07, "r²SCAN-D4": 9.91, "B2GP-PLYP-D3(BJ)": 10.04, "CCSD(T)": 10.23}, {"member": "e⁻ + BMe2(CH2tBu) → BMe(CH2tBu)⁺ + CH3 + 2 e⁻ (X = CH2tBu, neopentyl)", "ωB97M-V": 10.0, "PBE0-D3(BJ)": 9.96, "r²SCAN-D4": 9.79, "B2GP-PLYP-D3(BJ)": 9.93, "CCSD(T)": 10.1}, {"member": "e⁻ + BMe2(CH2SiMe3) → BMe(CH2SiMe3)⁺ + CH3 + 2 e⁻ (X = CH2SiMe3, trimethylsilylmethyl)", "ωB97M-V": 9.77, "PBE0-D3(BJ)": 9.75, "r²SCAN-D4": 9.57, "B2GP-PLYP-D3(BJ)": 9.72, "CCSD(T)": 9.9}, {"member": "e⁻ + BMe2(CH2Ph) → BMe(CH2Ph)⁺ (rearranged) + CH3 + 2 e⁻ (X = CH2Ph, benzyl)", "note": "BMe(CH2Ph)⁺ has 1 new B–C contact at a bonding distance (1.79 Å). So this value isn't comparable with an intact ion's.", "ωB97M-V": 10.04, "PBE0-D3(BJ)": 9.95, "r²SCAN-D4": 9.76, "B2GP-PLYP-D3(BJ)": 9.97, "CCSD(T)": 10.12}, {"member": "e⁻ + BMe2Ph → BMePh⁺ + CH3 + 2 e⁻ (X = Ph)", "ωB97M-V": 10.1, "PBE0-D3(BJ)": 10.06, "r²SCAN-D4": 9.87, "B2GP-PLYP-D3(BJ)": 10.01, "CCSD(T)": 10.2}, {"member": "e⁻ + BMe2(SiMe3) → BMe(SiMe3)⁺ + CH3 + 2 e⁻ (X = SiMe3, trimethylsilyl)", "ωB97M-V": 10.13, "PBE0-D3(BJ)": 10.15, "r²SCAN-D4": 9.97, "B2GP-PLYP-D3(BJ)": 10.08, "CCSD(T)": 10.2}, {"member": "e⁻ + BMe2(SiCl3) → BMe(SiCl3)⁺ + CH3 + 2 e⁻ (X = SiCl3, trichlorosilyl)", "ωB97M-V": 11.29, "PBE0-D3(BJ)": 11.31, "r²SCAN-D4": 11.12, "B2GP-PLYP-D3(BJ)": 11.22, "CCSD(T)": 11.31}, {"member": "e⁻ + BMe2F → BMeF⁺ + CH3 + 2 e⁻ (X = F)", "ωB97M-V": 11.37, "PBE0-D3(BJ)": 11.4, "r²SCAN-D4": 11.23, "B2GP-PLYP-D3(BJ)": 11.33, "CCSD(T)": 11.42}, {"member": "e⁻ + BMe2Cl → BMeCl⁺ + CH3 + 2 e⁻ (X = Cl)", "ωB97M-V": 11.08, "PBE0-D3(BJ)": 11.11, "r²SCAN-D4": 10.92, "B2GP-PLYP-D3(BJ)": 11.03, "CCSD(T)": 11.14}, {"member": "e⁻ + BMe2Br → BMeBr⁺ + CH3 + 2 e⁻ (X = Br)", "ωB97M-V": 11.04, "PBE0-D3(BJ)": 11.05, "r²SCAN-D4": 10.85, "B2GP-PLYP-D3(BJ)": 10.96, "CCSD(T)": 11.08}, {"member": "e⁻ + BMe2I → BMeI⁺ + CH3 + 2 e⁻ (X = I)", "ωB97M-V": 10.93, "PBE0-D3(BJ)": 10.91, "r²SCAN-D4": 10.71, "B2GP-PLYP-D3(BJ)": 10.8, "CCSD(T)": 10.91}, {"member": "e⁻ + BMe2(NCO) → BMe(NCO)⁺ + CH3 + 2 e⁻ (X = NCO, isocyanato)", "ωB97M-V": 10.53, "PBE0-D3(BJ)": 10.57, "r²SCAN-D4": 10.4, "B2GP-PLYP-D3(BJ)": 10.49, "CCSD(T)": 10.63}, {"member": "e⁻ + BMe2(NH2) → BMe(NH2)⁺ + CH3 + 2 e⁻ (X = NH2, amido)", "ωB97M-V": 10.43, "PBE0-D3(BJ)": 10.46, "r²SCAN-D4": 10.28, "B2GP-PLYP-D3(BJ)": 10.39, "CCSD(T)": 10.54}, {"member": "e⁻ + BMe2(NHMe) → BMe(NHMe)⁺ + CH3 + 2 e⁻ (X = NHMe, methylamido)", "ωB97M-V": 10.19, "PBE0-D3(BJ)": 10.22, "r²SCAN-D4": 10.04, "B2GP-PLYP-D3(BJ)": 10.12, "CCSD(T)": 10.29}, {"member": "e⁻ + BMe2(NHtBu) → BMe(NHtBu)⁺ + CH3 + 2 e⁻ (X = NHtBu, tert-butylamido)", "ωB97M-V": 9.78, "PBE0-D3(BJ)": 9.77, "r²SCAN-D4": 9.58, "B2GP-PLYP-D3(BJ)": 9.71, "CCSD(T)": 9.89}, {"member": "e⁻ + BMe2(NMe2) → BMe(NMe2)⁺ + CH3 + 2 e⁻ (X = NMe2, dimethylamido)", "ωB97M-V": 9.94, "PBE0-D3(BJ)": 9.94, "r²SCAN-D4": 9.77, "B2GP-PLYP-D3(BJ)": 9.84, "CCSD(T)": 10.02}, {"member": "e⁻ + BMe2(NEtMe) → BMe(NEtMe)⁺ + CH3 + 2 e⁻ (X = NEtMe, ethylmethylamido)", "ωB97M-V": 9.81, "PBE0-D3(BJ)": 9.8, "r²SCAN-D4": 9.62, "B2GP-PLYP-D3(BJ)": 9.72, "CCSD(T)": 9.89}, {"member": "e⁻ + BMe2(NEt2) → BMe(NEt2)⁺ + CH3 + 2 e⁻ (X = NEt2, diethylamido)", "ωB97M-V": 9.71, "PBE0-D3(BJ)": 9.68, "r²SCAN-D4": 9.5, "B2GP-PLYP-D3(BJ)": 9.63, "CCSD(T)": 9.8}, {"member": "e⁻ + BMe2(NiPr2) → BMe(NiPr2)⁺ + CH3 + 2 e⁻ (X = NiPr2, diisopropylamido)", "ωB97M-V": 9.37, "PBE0-D3(BJ)": 9.33, "r²SCAN-D4": 9.14, "B2GP-PLYP-D3(BJ)": 9.27}, {"member": "e⁻ + BMe2(NC4H8) → BMe(NC4H8)⁺ + CH3 + 2 e⁻ (X = NC4H8, pyrrolidino)", "ωB97M-V": 9.83, "PBE0-D3(BJ)": 9.82, "r²SCAN-D4": 9.64, "B2GP-PLYP-D3(BJ)": 9.72, "CCSD(T)": 9.91}, {"member": "e⁻ + BMe2(NSi2H6) → BMe(NSi2H6)⁺ + CH3 + 2 e⁻ (X = NSi2H6, disilylamido)", "ωB97M-V": 9.73, "PBE0-D3(BJ)": 9.74, "r²SCAN-D4": 9.58, "B2GP-PLYP-D3(BJ)": 9.61, "CCSD(T)": 9.79}, {"member": "e⁻ + BMe2(OH) → BMe(OH)⁺ + CH3 + 2 e⁻ (X = OH, hydroxo)", "ωB97M-V": 10.5, "PBE0-D3(BJ)": 10.54, "r²SCAN-D4": 10.37, "B2GP-PLYP-D3(BJ)": 10.46, "CCSD(T)": 10.6}, {"member": "e⁻ + BMe2(OMe) → BMe(OMe)⁺ + CH3 + 2 e⁻ (X = OMe, methoxo)", "ωB97M-V": 10.01, "PBE0-D3(BJ)": 10.04, "r²SCAN-D4": 9.89, "B2GP-PLYP-D3(BJ)": 9.9, "CCSD(T)": 10.08}, {"member": "e⁻ + BMe2(OEt) → BMe(OEt)⁺ + CH3 + 2 e⁻ (X = OEt, ethoxo)", "ωB97M-V": 9.86, "PBE0-D3(BJ)": 9.88, "r²SCAN-D4": 9.72, "B2GP-PLYP-D3(BJ)": 9.76, "CCSD(T)": 9.93}, {"member": "e⁻ + BMe2(OiPr) → BMe(OiPr)⁺ + CH3 + 2 e⁻ (X = OiPr, isopropoxo)", "ωB97M-V": 9.72, "PBE0-D3(BJ)": 9.73, "r²SCAN-D4": 9.57, "B2GP-PLYP-D3(BJ)": 9.62, "CCSD(T)": 9.8}, {"member": "e⁻ + BMe2(OtBu) → BMe(OtBu)⁺ + CH3 + 2 e⁻ (X = OtBu, tert-butoxo)", "ωB97M-V": 9.43, "PBE0-D3(BJ)": 9.45, "r²SCAN-D4": 9.27, "B2GP-PLYP-D3(BJ)": 9.32, "CCSD(T)": 9.52}, {"member": "e⁻ + BMe2(OCH2CF3) → BMe(OCH2CF3)⁺ + CH3 + 2 e⁻ (X = OCH2CF3, 2,2,2-trifluoroethoxo)", "ωB97M-V": 10.48, "PBE0-D3(BJ)": 10.49, "r²SCAN-D4": 10.33, "B2GP-PLYP-D3(BJ)": 10.4, "CCSD(T)": 10.56}, {"member": "e⁻ + BMe2(OPh) → BMe(OPh)⁺ + CH3 + 2 e⁻ (X = OPh, phenoxo)", "ωB97M-V": 10.09, "PBE0-D3(BJ)": 10.09, "r²SCAN-D4": 9.94, "B2GP-PLYP-D3(BJ)": 10.0, "CCSD(T)": 10.18}, {"member": "e⁻ + BMe2(OSiH3) → BMe(OSiH3)⁺ + CH3 + 2 e⁻ (X = OSiH3, siloxo)", "ωB97M-V": 9.83, "PBE0-D3(BJ)": 9.85, "r²SCAN-D4": 9.73, "B2GP-PLYP-D3(BJ)": 9.73, "CCSD(T)": 9.88}, {"member": "e⁻ + BMe2(OSiMe3) → BMe(OSiMe3)⁺ + CH3 + 2 e⁻ (X = OSiMe3, trimethylsiloxo)", "ωB97M-V": 9.31, "PBE0-D3(BJ)": 9.3, "r²SCAN-D4": 9.17, "B2GP-PLYP-D3(BJ)": 9.23, "CCSD(T)": 9.4}, {"member": "e⁻ + BMe2(SMe) → BMe(SMe)⁺ + CH3 + 2 e⁻ (X = SMe, methanethiolato)", "ωB97M-V": 10.62, "PBE0-D3(BJ)": 10.64, "r²SCAN-D4": 10.45, "B2GP-PLYP-D3(BJ)": 10.55, "CCSD(T)": 10.69}, {"member": "e⁻ + BMe2(StBu) → BMe(StBu)⁺ + CH3 + 2 e⁻ (X = StBu, tert-butanethiolato)", "ωB97M-V": 10.13, "PBE0-D3(BJ)": 10.1, "r²SCAN-D4": 9.89, "B2GP-PLYP-D3(BJ)": 10.04, "CCSD(T)": 10.2}, {"member": "e⁻ + BMe2(O2CH) → BMe(O2CH)⁺ + CH3 + 2 e⁻ (X = O2CH, formato)", "ωB97M-V": 10.52, "PBE0-D3(BJ)": 10.53, "r²SCAN-D4": 10.43, "B2GP-PLYP-D3(BJ)": 10.5, "CCSD(T)": 10.6}, {"member": "e⁻ + BMe2(OAc) → BMe(OAc)⁺ + CH3 + 2 e⁻ (X = OAc, acetato)", "ωB97M-V": 9.93, "PBE0-D3(BJ)": 9.92, "r²SCAN-D4": 9.8, "B2GP-PLYP-D3(BJ)": 9.91, "CCSD(T)": 10.05}, {"member": "e⁻ + BMe2(acac) → BMe(acac)⁺ + CH3 + 2 e⁻ (X = acac, acetylacetonato)", "ωB97M-V": 8.06, "PBE0-D3(BJ)": 8.0, "r²SCAN-D4": 7.89, "B2GP-PLYP-D3(BJ)": 7.98, "CCSD(T)": 8.15}, {"member": "e⁻ + BMe2(hfac) → BMe(hfac)⁺ + CH3 + 2 e⁻ (X = hfac, hexafluoroacetylacetonato)", "ωB97M-V": 9.25, "PBE0-D3(BJ)": 9.2, "r²SCAN-D4": 9.1, "B2GP-PLYP-D3(BJ)": 9.2}, {"member": "e⁻ + BMe2(Me-amd) → BMe(Me-amd)⁺ + CH3 + 2 e⁻ (X = Me-amd, N,N'-dimethylacetamidinato)", "ωB97M-V": 8.44, "PBE0-D3(BJ)": 8.45, "r²SCAN-D4": 8.34, "B2GP-PLYP-D3(BJ)": 8.41, "CCSD(T)": 8.57}, {"member": "e⁻ + BMe2(dmae) → BMe(dmae)⁺ + CH3 + 2 e⁻ (X = dmae, 2-dimethylaminoethoxo)", "ωB97M-V": 7.8, "PBE0-D3(BJ)": 7.73, "r²SCAN-D4": 7.61, "B2GP-PLYP-D3(BJ)": 7.66, "CCSD(T)": 7.84}, {"member": "e⁻ + BMe2(dmp) → BMe(dmp)⁺ + CH3 + 2 e⁻ (X = dmp, 3-dimethylaminopropyl)", "ωB97M-V": 8.13, "PBE0-D3(BJ)": 8.05, "r²SCAN-D4": 7.91, "B2GP-PLYP-D3(BJ)": 8.0, "CCSD(T)": 8.21}], "agreement": {"margin": 0.05, "all methods": {"on_each_member's_sign": {"agree": 45, "disagree": 0}, "on_each_pair's_order": {"agree": 910, "disagree": 3, "too_close_to_tell": 77}}, "PBE0-D3(BJ) against ωB97M-V": {"on_each_member's_sign": {"agree": 45, "disagree": 0}, "on_each_pair's_order": {"agree": 930, "disagree": 0, "too_close_to_tell": 60}, "mean_difference": -0.01, "mean_absolute_difference_as_percent_of_the_mean_size": 0.3, "mean_absolute_difference_in_changes_between_members_as_percent_of_their_mean_size": 5.1}, "r²SCAN-D4 against ωB97M-V": {"on_each_member's_sign": {"agree": 45, "disagree": 0}, "on_each_pair's_order": {"agree": 922, "disagree": 0, "too_close_to_tell": 68}, "mean_difference": -0.17, "mean_absolute_difference_as_percent_of_the_mean_size": 1.7, "mean_absolute_difference_in_changes_between_members_as_percent_of_their_mean_size": 5.8}, "B2GP-PLYP-D3(BJ) against ωB97M-V": {"on_each_member's_sign": {"agree": 45, "disagree": 0}, "on_each_pair's_order": {"agree": 931, "disagree": 0, "too_close_to_tell": 59}, "mean_difference": -0.0704, "mean_absolute_difference_as_percent_of_the_mean_size": 0.8, "mean_absolute_difference_in_changes_between_members_as_percent_of_their_mean_size": 4.9}, "CCSD(T) against ωB97M-V": {"on_each_member's_sign": {"agree": 43, "disagree": 0}, "on_each_pair's_order": {"agree": 852, "disagree": 0, "too_close_to_tell": 51}, "mean_difference": 0.0844, "mean_absolute_difference_as_percent_of_the_mean_size": 0.9, "mean_absolute_difference_in_changes_between_members_as_percent_of_their_mean_size": 4.2}}}, {"quantity": "the threshold at 0 K of dissociative attachment, with the electron on what remains, in eV", "methods_and_checks": ["A threshold is the least energy that an electron has to bring for the parts at rest, with no barrier or resonance calculated, and a negative one means that the step gives out energy. Single points in PySCF, in a triple-zeta basis with diffuse functions (quadruple zeta for CCSD(T)), on ωB97X-D3(BJ) structures, with a shared spin–orbit shift and, unless the value is vertical, zero-point energy. A member may never have been made. Each ion has the lowest form that any start reached. Other isomers weren't searched for, and may lie lower. Thresholds of attachment aren't checked against measurements."], "members": [{"member": "e⁻ + BCpMe2 → BCpMe⁻ + CH3 (X = Cp)", "ωB97M-V": 2.97, "PBE0-D3(BJ)": 2.86, "r²SCAN-D4": 2.79, "B2GP-PLYP-D3(BJ)": 3.03, "CCSD(T)": 2.93}, {"member": "e⁻ + B(allyl)Me2 → B(allyl)Me⁻ + CH3 (X = allyl, allyl)", "ωB97M-V": 2.54, "PBE0-D3(BJ)": 2.38, "r²SCAN-D4": 2.3, "B2GP-PLYP-D3(BJ)": 2.59, "CCSD(T)": 2.54}, {"member": "e⁻ + BHMe2 → BHMe⁻ + CH3 (X = H)", "ωB97M-V": 4.48, "PBE0-D3(BJ)": 4.49, "r²SCAN-D4": 4.32, "B2GP-PLYP-D3(BJ)": 4.48, "CCSD(T)": 4.34}, {"member": "e⁻ + BMe3 → BMe2⁻ + CH3 (X = Me)", "ωB97M-V": 4.43, "PBE0-D3(BJ)": 4.41, "r²SCAN-D4": 4.23, "B2GP-PLYP-D3(BJ)": 4.36}, {"member": "e⁻ + BMe2Et → BMeEt⁻ + CH3 (X = Et)", "ωB97M-V": 4.31, "PBE0-D3(BJ)": 4.28, "B2GP-PLYP-D3(BJ)": 4.23, "CCSD(T)": 4.13}, {"member": "e⁻ + BMe2(iPr) → BMe(iPr)⁻ + CH3 (X = iPr, isopropyl)", "ωB97M-V": 4.33, "PBE0-D3(BJ)": 4.31, "r²SCAN-D4": 4.12, "B2GP-PLYP-D3(BJ)": 4.28, "CCSD(T)": 4.15}, {"member": "e⁻ + BMe2(tBu) → BMe(tBu)⁻ + CH3 (X = tBu, tert-butyl)", "ωB97M-V": 4.35, "PBE0-D3(BJ)": 4.34, "B2GP-PLYP-D3(BJ)": 4.31, "CCSD(T)": 4.17}, {"member": "e⁻ + BMe2(CH2tBu) → BMe(CH2tBu)⁻ + CH3 (X = CH2tBu, neopentyl)", "ωB97M-V": 4.15, "PBE0-D3(BJ)": 4.12, "r²SCAN-D4": 3.92, "B2GP-PLYP-D3(BJ)": 4.1, "CCSD(T)": 3.99}, {"member": "e⁻ + BMe2(CH2SiMe3) → BMe(CH2SiMe3)⁻ + CH3 (X = CH2SiMe3, trimethylsilylmethyl)", "ωB97M-V": 4.34, "PBE0-D3(BJ)": 4.32, "r²SCAN-D4": 4.12, "B2GP-PLYP-D3(BJ)": 4.3, "CCSD(T)": 4.17}, {"member": "e⁻ + BMe2(CH2Ph) → BMe(CH2Ph)⁻ + CH3 (X = CH2Ph, benzyl)", "PBE0-D3(BJ)": 4.18, "r²SCAN-D4": 3.98, "B2GP-PLYP-D3(BJ)": 4.15}, {"member": "e⁻ + BMe2Ph → BMePh⁻ + CH3 (X = Ph)", "note": "The methods disagree on the spin of BMePh⁻: the triplet is lower in PBE0-D3(BJ) and r²SCAN-D4, by up to 0.24 eV. The relaxed BMePh⁻ is taken as the singlet in every method.", "PBE0-D3(BJ)": 3.94, "r²SCAN-D4": 3.71, "CCSD(T)": 3.9}, {"member": "e⁻ + BMe2(SiMe3) → BMe(SiMe3)⁻ + CH3 (X = SiMe3, trimethylsilyl)", "PBE0-D3(BJ)": 3.68, "r²SCAN-D4": 3.37, "B2GP-PLYP-D3(BJ)": 3.84, "CCSD(T)": 3.77}, {"member": "e⁻ + BMe2(SiCl3) → BMe(SiCl3)⁻ + CH3 (X = SiCl3, trichlorosilyl)", "ωB97M-V": 2.86, "PBE0-D3(BJ)": 2.6, "r²SCAN-D4": 2.33, "B2GP-PLYP-D3(BJ)": 2.79, "CCSD(T)": 2.77}, {"member": "e⁻ + BMe2F → BMeF⁻ + CH3 (X = F)", "PBE0-D3(BJ)": 4.21, "CCSD(T)": 4.08}, {"member": "e⁻ + BMe2Cl → BMeCl⁻ + CH3 (X = Cl)", "PBE0-D3(BJ)": 3.92, "r²SCAN-D4": 3.76}, {"member": "e⁻ + BMe2Br → BMeBr⁻ + CH3 (X = Br)", "ωB97M-V": 3.69, "r²SCAN-D4": 3.58, "B2GP-PLYP-D3(BJ)": 3.69, "CCSD(T)": 3.54}, {"member": "e⁻ + BMe2I → BMeI⁻ + CH3 (X = I)", "ωB97M-V": 3.42, "PBE0-D3(BJ)": 3.49, "r²SCAN-D4": 3.32, "B2GP-PLYP-D3(BJ)": 3.44, "CCSD(T)": 3.27}, {"member": "e⁻ + BMe2(NCO) → BMe(NCO)⁻ + CH3 (X = NCO, isocyanato)", "ωB97M-V": 3.83, "PBE0-D3(BJ)": 3.83, "r²SCAN-D4": 3.67, "B2GP-PLYP-D3(BJ)": 3.8, "CCSD(T)": 3.69}, {"member": "e⁻ + BMe2(NH2) → BMe(NH2)⁻ + CH3 (X = NH2, amido)", "ωB97M-V": 4.5, "PBE0-D3(BJ)": 4.44, "B2GP-PLYP-D3(BJ)": 4.41, "CCSD(T)": 4.3}, {"member": "e⁻ + BMe2(NHMe) → BMe(NHMe)⁻ + CH3 (X = NHMe, methylamido)", "ωB97M-V": 4.39, "PBE0-D3(BJ)": 4.31, "B2GP-PLYP-D3(BJ)": 4.28}, {"member": "e⁻ + BMe2(NHtBu) → BMe(NHtBu)⁻ + CH3 (X = NHtBu, tert-butylamido)", "ωB97M-V": 4.3, "PBE0-D3(BJ)": 4.23, "r²SCAN-D4": 4.01, "B2GP-PLYP-D3(BJ)": 4.23, "CCSD(T)": 4.13}, {"member": "e⁻ + BMe2(NMe2) → BMe(NMe2)⁻ + CH3 (X = NMe2, dimethylamido)", "ωB97M-V": 4.49, "PBE0-D3(BJ)": 4.45, "r²SCAN-D4": 4.25, "B2GP-PLYP-D3(BJ)": 4.43, "CCSD(T)": 4.33}, {"member": "e⁻ + BMe2(NEtMe) → BMe(NEtMe)⁻ + CH3 (X = NEtMe, ethylmethylamido)", "ωB97M-V": 4.48, "PBE0-D3(BJ)": 4.45, "B2GP-PLYP-D3(BJ)": 4.43, "CCSD(T)": 4.32}, {"member": "e⁻ + BMe2(NEt2) → BMe(NEt2)⁻ + CH3 (X = NEt2, diethylamido)", "ωB97M-V": 4.51, "PBE0-D3(BJ)": 4.47, "r²SCAN-D4": 4.26, "B2GP-PLYP-D3(BJ)": 4.46, "CCSD(T)": 4.34}, {"member": "e⁻ + BMe2(NiPr2) → BMe(NiPr2)⁻ + CH3 (X = NiPr2, diisopropylamido)", "ωB97M-V": 4.39, "PBE0-D3(BJ)": 4.32, "B2GP-PLYP-D3(BJ)": 4.33}, {"member": "e⁻ + BMe2(NC4H8) → BMe(NC4H8)⁻ + CH3 (X = NC4H8, pyrrolidino)", "ωB97M-V": 4.55, "PBE0-D3(BJ)": 4.51, "r²SCAN-D4": 4.29, "B2GP-PLYP-D3(BJ)": 4.48, "CCSD(T)": 4.36}, {"member": "e⁻ + BMe2(NSi2H6) → BMe(NSi2H6)⁻ (rearranged) + CH3 (X = NSi2H6, disilylamido)", "note": "BMe(NSi2H6)⁻ has 1 stretched or broken N–Si bond (2.94 Å) and 1 new B–Si contact at a bonding distance (2.07 Å). So this value isn't comparable with an intact ion's.", "ωB97M-V": 2.28, "PBE0-D3(BJ)": 2.15, "r²SCAN-D4": 1.95, "B2GP-PLYP-D3(BJ)": 2.26, "CCSD(T)": 2.19}, {"member": "e⁻ + BMe2(OH) → BMe(OH)⁻ + CH3 (X = OH, hydroxo)", "ωB97M-V": 4.28, "PBE0-D3(BJ)": 4.29, "r²SCAN-D4": 4.12, "B2GP-PLYP-D3(BJ)": 4.25}, {"member": "e⁻ + BMe2(OMe) → BMe(OMe)⁻ + CH3 (X = OMe, methoxo)"}, {"member": "e⁻ + BMe2(OEt) → BMe(OEt)⁻ + CH3 (X = OEt, ethoxo)", "PBE0-D3(BJ)": 4.23, "B2GP-PLYP-D3(BJ)": 4.21}, {"member": "e⁻ + BMe2(OiPr) → BMe(OiPr)⁻ + CH3 (X = OiPr, isopropoxo)", "PBE0-D3(BJ)": 4.21, "r²SCAN-D4": 4.02, "CCSD(T)": 4.09}, {"member": "e⁻ + BMe2(OtBu) → BMe(OtBu)⁻ + CH3 (X = OtBu, tert-butoxo)", "ωB97M-V": 4.17, "PBE0-D3(BJ)": 4.15}, {"member": "e⁻ + BMe2(OCH2CF3) → BMe(OCH2CF3)⁻ + CH3 (X = OCH2CF3, 2,2,2-trifluoroethoxo)"}, {"member": "e⁻ + BMe2(OPh) → BMe(OPh)⁻ + CH3 (X = OPh, phenoxo)"}, {"member": "e⁻ + BMe2(OSiH3) → BMe(OSiH3)⁻ (rearranged) + CH3 (X = OSiH3, siloxo)", "note": "BMe(OSiH3)⁻ has 1 stretched or broken Si–O bond (2.91 Å) and 1 new B–Si contact at a bonding distance (2.11 Å). So this value isn't comparable with an intact ion's.", "ωB97M-V": 2.58, "PBE0-D3(BJ)": 2.42, "r²SCAN-D4": 2.29, "B2GP-PLYP-D3(BJ)": 2.54, "CCSD(T)": 2.5}, {"member": "e⁻ + BMe2(OSiMe3) → BMe(OSiMe3)⁻ (rearranged) + CH3 (X = OSiMe3, trimethylsiloxo)", "note": "BMe(OSiMe3)⁻ has 1 stretched or broken Si–O bond (2.85 Å) and 1 new B–Si contact at a bonding distance (2.08 Å). So this value isn't comparable with an intact ion's.", "ωB97M-V": 3.15, "PBE0-D3(BJ)": 3.01, "r²SCAN-D4": 2.88, "B2GP-PLYP-D3(BJ)": 3.06, "CCSD(T)": 3.02}, {"member": "e⁻ + BMe2(SMe) → BMe(SMe)⁻ + CH3 (X = SMe, methanethiolato)", "r²SCAN-D4": 3.69, "B2GP-PLYP-D3(BJ)": 3.84, "CCSD(T)": 3.75}, {"member": "e⁻ + BMe2(StBu) → BMe(StBu)⁻ + CH3 (X = StBu, tert-butanethiolato)", "ωB97M-V": 3.71, "PBE0-D3(BJ)": 3.71, "r²SCAN-D4": 3.51, "B2GP-PLYP-D3(BJ)": 3.7, "CCSD(T)": 3.59}, {"member": "e⁻ + BMe2(O2CH) → BMe(O2CH)⁻ + CH3 (X = O2CH, formato)", "ωB97M-V": 2.77, "PBE0-D3(BJ)": 2.85, "r²SCAN-D4": 2.67, "B2GP-PLYP-D3(BJ)": 2.75, "CCSD(T)": 2.69}, {"member": "e⁻ + BMe2(OAc) → BMe(OAc)⁻ + CH3 (X = OAc, acetato)", "ωB97M-V": 2.84, "PBE0-D3(BJ)": 2.92, "r²SCAN-D4": 2.71, "B2GP-PLYP-D3(BJ)": 2.79, "CCSD(T)": 2.73}, {"member": "e⁻ + BMe2(acac) → BMe(acac)⁻ + CH3 (X = acac, acetylacetonato)", "ωB97M-V": 2.38, "PBE0-D3(BJ)": 2.35, "r²SCAN-D4": 2.21, "B2GP-PLYP-D3(BJ)": 2.28, "CCSD(T)": 2.22}, {"member": "e⁻ + BMe2(hfac) → BMe(hfac)⁻ + CH3 (X = hfac, hexafluoroacetylacetonato)", "ωB97M-V": -0.1, "PBE0-D3(BJ)": -0.11, "r²SCAN-D4": -0.24, "B2GP-PLYP-D3(BJ)": -0.14}, {"member": "e⁻ + BMe2(Me-amd) → BMe(Me-amd)⁻ + CH3 (X = Me-amd, N,N'-dimethylacetamidinato)", "ωB97M-V": 3.32, "PBE0-D3(BJ)": 3.36, "r²SCAN-D4": 3.15, "B2GP-PLYP-D3(BJ)": 3.28, "CCSD(T)": 3.23}, {"member": "e⁻ + BMe2(dmae) → BMe(dmae)⁻ (rearranged) + CH3 (X = dmae, 2-dimethylaminoethoxo)", "note": "So this value isn't comparable with an intact ion's.", "ωB97M-V": 4.36, "PBE0-D3(BJ)": 4.35, "B2GP-PLYP-D3(BJ)": 4.32, "CCSD(T)": 4.31}]}]}